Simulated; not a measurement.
{"formula": "CaTaNb2O8", "space_group": "Cmmm", "property": "electric field gradients and quadrupole couplings", "method": {"name": "r²SCAN", "program": "dft", "known_error": "These runs use the DFT code's usual PAW data, as the ground state did."}, "notes": ["The gradients are for atoms at rest. Vzz is the tensor's principal value of largest size. A coupling is the size of eQVzz/h, for the isotope's tabulated quadrupole moment Q (Stone, IAEA, INDC(NDS)-0833, 2021). A site's number counts its element's sites in the structure's order.", "Spin–orbit coupling is left out, which can move the gradients at and beside Ta. In our tests it moved some heavy elements' by next to nothing, and Bi's in Bi₂Se₃ by over half.", "The gradients are those of the magnetic state, whose order, uneven filling of the orbitals or slight distortion can give a site a gradient or an asymmetry that the structure's symmetry forbids. Where it makes a site's atoms differ, the largest is given. An NQR line leaves out the hyperfine field of that order, which would split it.", "The remaining notes are on the crystal's structure and ground state.", "Without a U, r²SCAN can turn an insulating oxide or halide with moments into a metal.", "r²SCAN can give a metal moments that are too large, or that the real one lacks, and can choose the wrong order."], "caution": "Some of these results are doubtful; see the notes after them.", "structure": {"cell": {"a": 6.715, "b": 6.934, "c": 6.393}, "sites": [["Ca", "2a", 0, 0, 0], ["Ta", "2d", 0, 0, 0.5], ["Nb", "4l", 0, 0.5, 0.2523], ["O", "4i", 0, 0.3267, 0], ["O", "4j", 0, 0.2904, 0.5], ["O", "8o", 0.2082, 0, 0.2829]], "relaxed_in": "r²SCAN", "starting_structure": "a calculated one from the Alexandria database"}, "values": {"sites": {"Ca": {"Vzz_1e21_V_per_m2": 2.54, "asymmetry": 0.15, "isotope": "43Ca", "quadrupole_coupling_size_MHz": 2.51, "highest_NQR_line_MHz": 0.537}, "Ta": {"Vzz_1e21_V_per_m2": 10.5, "asymmetry": 0.96, "isotope": "181Ta", "quadrupole_coupling_size_MHz": 804, "highest_NQR_line_MHz": 155}, "Nb": {"Vzz_1e21_V_per_m2": 7.31, "asymmetry": 0.39, "Vzz_axis": "along b", "isotope": "93Nb", "quadrupole_coupling_size_MHz": 56.6, "highest_NQR_line_MHz": 9.31}, "O1": {"Vzz_1e21_V_per_m2": -1.93, "asymmetry": 0.56, "isotope": "17O", "quadrupole_coupling_size_MHz": 1.19, "highest_NQR_line_MHz": 0.34}, "O2": {"Vzz_1e21_V_per_m2": -4.52, "asymmetry": 0.1, "isotope": "17O", "quadrupole_coupling_size_MHz": 2.8, "highest_NQR_line_MHz": 0.838}, "O3": {"Vzz_1e21_V_per_m2": 1.64, "asymmetry": 0.24, "isotope": "17O", "quadrupole_coupling_size_MHz": 1.01, "highest_NQR_line_MHz": 0.3}}}, "ground_state": {"method": "r²SCAN", "program": "dft", "energy_above_hull_meV_per_atom": 83, "magnetic_order": "ferromagnetic", "kind_of_order_is_decided_in_this_method": false}, "notes_on_the_results": {"notes": ["By Löwdin's projections in the DFT code, Nb's d orbitals hold 3.07 electrons, and dxy + dx²−y² − (dxz + dyz)/2 − dz² is −0.13, with z along the axis of Vzz. These counts move charge from anions to cations, so they compare only between sites with like neighbours, and to about 0.03 electron. A positive imbalance makes Vzz more positive, but uneven p orbitals, which aren't counted, often outweigh it.", "At Ca, Ta, O1, O2 and O3, a coarser mesh of k-points may change the gradient by up to a quarter, or by 0.04 × 10²¹ V/m² where it is small.", "Where the asymmetry is near 1, Vzz's sign and axis say little.", "The remaining notes are on the crystal's structure and ground state.", "The magnetic order is undecided, since the lowest states are too close to rank with confidence."]}, "run_times": {"this_property": ["r²SCAN single point with electric field gradients (12 atoms, 1,280 k-points, spin-polarised): 3.6 min on 4 vCPUs (Intel Xeon).", "r²SCAN single point with electric field gradients on a coarser k-mesh as a check (12 atoms, 600 k-points, spin-polarised): 98 s on 4 vCPUs (Intel Xeon).", "r²SCAN single point (12 atoms, 600 k-points, spin-polarised): 23 s on 16 vCPUs (AMD EPYC).", "Together these used 27 vCPU-minutes."]}}